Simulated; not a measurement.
{"formula": "Ba5Bi3O", "space_group": "I4/mcm", "property": "band gap", "method": {"name": "HSE06, without phonons or spin–orbit coupling", "program": "dft", "known_error": "We have no test on such magnets, and in our tests on 44 magnetic insulators of 3d metals HSE06 missed the measured gap by 0.7 eV on average."}, "notes": ["Whether the gap is direct is judged in the zone of the magnetic cell, which is twice as large as the crystal's primitive cell and folds its bands.", "Spin–orbit coupling, which is left out, may narrow or close this gap.", "In our tests on 266 insulators with bismuth, it took 0.45 eV off the gap in the median, and up to 1.7.", "HSE06 with spin–orbit coupling isn't set up here for magnets.", "The remaining notes are on the crystal's structure and ground state.", "The ground state's band edges weren't searched for again with spin–orbit coupling, so its gap with that may be too wide. The ground state's two gaps alone don't show whether spin–orbit coupling has inverted the bands.", "r²SCAN+rVV10 can choose the wrong magnetic order, or give one to a crystal that really has none."], "structure": {"cell": {"a": 9.3, "c": 15.952}, "sites": [["Ba", "4c", 0, 0, 0], ["Ba", "16l", 0.1508, 0.6508, 0.1538], ["Bi", "4a", 0, 0, 0.25], ["Bi", "8h", 0.3625, 0.8625, 0], ["O", "4b", 0, 0.5, 0.25]], "relaxed_in": "r²SCAN+rVV10", "starting_structure": "a calculated one from the Alexandria database"}, "values": {"band_gap_eV": 0.44, "gap_type": "direct", "least_direct_gap_eV": 0.44, "band_gap_with_spin_orbit_eV": null, "sizes_of_the_largest_moments_within_atomic_spheres_μB": {"Bi": 0.2}}, "ground_state": {"method": "r²SCAN+rVV10", "program": "dft", "energy_above_hull_meV_per_atom": 4, "band_gap_eV": 0.36, "band_gap_with_spin_orbit_eV": 0.14, "magnetic_order": "antiferromagnetic"}, "run_times": {"this_property": ["HSE06 single point with band energies (36 atoms, 4 k-points, bands at 6 k-points, spin-polarised): 2.6 min on 32 vCPUs (AMD EPYC)."]}}